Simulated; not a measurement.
{"formula": "Nb5AlSb2", "space_group": "I4/mcm", "property": "vacancy", "of": {"defect": "Sb vacancy", "ends_as": "Nb on Sb's site beside a vacancy of Nb", "charge": 0}, "method": {"name": "r²SCAN supercell, relaxed in a fixed cell", "program": "dft", "known_error": "In 25 pure metals the vacancy's energy was 0.3 eV from the measured one on average and up to 1.1 eV off; no alloy or metallic compound was checked, and of magnetic compounds only two oxides, whose O vacancies were 0.3 and 0.9 eV too high."}, "notes": ["It is in a supercell of 48 atoms that repeats every 10.6 Å.", "In the compound the chemical potential of Sb is at most its element's, and wherever it is lower, the vacancy costs less by as much.", "The values leave out spin–orbit coupling."], "structure": {"cell": {"a": 10.597, "c": 5.237}, "sites": [["Nb", "4b", 0, 0.5, 0.25], ["Nb", "16k", 0.0726, 0.2203, 0], ["Al", "4a", 0, 0, 0.25], ["Sb", "8h", 0.1683, 0.6683, 0]], "relaxed_in": "r²SCAN", "starting_structure": "a guess, made by putting other elements into another crystal's structure, and relaxing or resizing it with learned potentials"}, "values": {"formation_energy_with_its_atom_put_in_its_element_eV": 3.24, "the_same_with_no_atom_moved_eV": 4.03, "element_as": "rhombohedral Sb (space group R-3m)", "change_of_net_moment_muB": 0.0}, "ground_state": {"method": "r²SCAN", "program": "dft", "energy_above_hull_meV_per_atom": 15, "magnetic_order": "none"}, "notes_on_the_results": {"notes": ["Relaxing moves the nearest atoms: 10 Nb by between 2.14 Å inwards and 0.08 Å outwards. One Nb atom moves into the empty site and leaves its own, so the defect is an antisite beside a vacancy of Nb. The distances that shorten by 0.4 Å or more, to under 3.6 Å, are 1 Nb–Nb from 3.48 to 2.56 Å, 2 Nb–Nb from 3.43 to 2.94 Å, 2 Nb–Nb from 5.26 to 3.11 Å, 2 Nb–Nb from 4.63 to 3.27 Å and 1 Nb–Nb from 5.34 to 3.31 Å.", "One Nb lies 5.9 Å away, about as far as the supercell reaches, yet its bond to one Nb, which is 5.1 Å from the defect, goes from 3.04 to 2.92 Å. So the distortion may be that of the defect and its copies together, and a lone one's may differ. A learned potential (PET-OMat) gave DFT its first guess. It also pushed the atoms around this vacancy to look for other minima, and the lowest that it reached in that way led DFT to the form that counts. Such a search can miss a still lower one. Also relaxed: the same site from its first guess, 0.35 eV higher (its largest move is Nb's 0.22 Å). That comparison is only on the relaxation's coarser k-points."]}, "run_times": {"this_property": ["The learned potential PET-OMat, relaxations of a supercell with a vacancy (47 atoms, 1 defect position): 23 s on 16 vCPUs (AMD EPYC).", "r²SCAN relaxation in a fixed cell, 3 runs (16 k-points): from 22 s (47 atoms, 5 steps) to 33 s (47 atoms, 6 steps) on 16 vCPUs (AMD EPYC), summing to 87 s.", "r²SCAN single point, 6 runs: from 39 s (47 atoms, 16 k-points, spin-polarised) to 2.1 min (47 atoms, 200 k-points) on 16 vCPUs (AMD EPYC), summing to 5.7 min.", "r²SCAN single point, 2 runs: 13 s (16 atoms, 48 k-points) and 39 s (47 atoms, 16 k-points) on 4 vCPUs.", "Together these used 2.1 vCPU-hours.", "Its runs, timed or not, include those on the perfect crystal, but not any shared ones behind its element's energy."]}}